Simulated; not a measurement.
{"material": "amorphous Ge₂₄As₂₁Ga₁₆Se₃₉", "family": "infrared chalcogenide glasses", "design": {"base": "Se", "second": "Ga", "second_percent": 16, "third": "As", "third_percent": 21, "fourth": "Ge", "fourth_percent": 24}, "nominal_atomic_percent": {"As": 21.0, "Ga": 16.0, "Ge": 24.0, "Se": 39.0}, "method": "One cell of this glass, which learned potentials quenched from the melt and DFT then relaxed. One cell's values scatter about the glass's. The melts were cooled under a load, which was chosen to bring six trial glasses near their measured densities. So fast a quench leaves more disorder than a real glass has, and the composition may really crystallise or unmix. VASP then calculated the cells in r²SCAN+rVV10 at one k-point, without spin. A cell counts as relaxed if no force is over 0.15 eV/Å. A learned potential proposes how the ions follow a strain or a field, and directions in which it slides are pinned. That can leave one cell's modulus a fifth too high. The moduli are Voigt's averages, an upper bound. Neighbours are counted within 0.4 Å of the sum of their covalent radii but not across four-membered rings, and their means are over the atoms. The mean bond length averages each kind of bond's median. The formation energy is from the elements' crystals and molecules, whose runs had their own cutoff and k-meshes, with no correction. The electrons' responses are plain r²SCAN's. The spectrum is of independent electrons on a finer mesh, with the empty bands raised by HSE06's shift. Tauc's line is fitted where α is 100,000 to 400,000 per cm. The index is at 1550 nm, from that spectrum alone. The index leaves out the defects' absorption, below the Tauc gap or under 0.25 eV in r²SCAN. A nearly gapless cell's index can be a fifth from the others'.", "check_against_measurements": {"summary": "Against measurements on chalcogenide films and glasses, this method's mean error, and its root-mean-square error in a change, were: density 3% low and 4% (32 cases, and 1 with no value); Young's modulus 14% low and 20% (32 cases); index 7% high and 11% (18 cases); dielectric constant κ 4% high and 24% (8 cases, and 2 with no value); Tauc gap 22% low and 29% (27 cases). Over amorphous materials of all sorts, they were 1% high and 2% for 50 bond lengths, and 1% high and 13% for 53 coordination numbers. Between like materials the Tauc gap did no better than predicting no change. There were too few cases to judge dielectric constant κ. No formation energy or thermal conductivity was compared.", "properties": {"density": {"bar": "met", "least_change_taken_as_resolved": "10%"}, "Young's modulus": {"bar": "missed, with an error in a change of 20%, against a bar of 13% and 44% for predicting no change", "least_change_taken_as_resolved": "22%"}, "refractive index": {"bar": "missed, with an error in a change of 11%, against a bar of 3.5% and 22% for predicting no change", "least_change_taken_as_resolved": "13%"}, "mean bond length": {"bar": "missed, with an error in a change of 2.7% among films, against a bar of 2% and 22% for predicting no change", "least_change_taken_as_resolved": "4%"}, "mean coordination number": {"bar": "missed, with an error in a change of 13% (15% among films), against a bar of 10% and 69% for predicting no change", "least_change_taken_as_resolved": "17%"}}, "failed": {"Tauc gap, between like materials": "an error in a change of 29%, against a bar of 9% and 24% for predicting no change"}}, "doubts": ["Its gap in r²SCAN is under 0.25 eV on the spectrum's finer mesh, and defect levels often inflate such a cell's ε∞, which here is 11.0."], "atoms_in_the_cell": {"As": 22, "Ga": 16, "Ge": 25, "Se": 40}, "density_g_per_cm3": 4.796, "youngs_modulus_gpa": 35.24, "mean_coordination": 3.165, "mean_bond_length_angstrom": 2.472, "formation_energy_ev_per_atom": -0.212, "static_dielectric_constant": 16.215, "refractive_index": 3.409, "tauc_gap_ev": 0.981, "bulk_modulus_gpa": 25.848, "shear_modulus_gpa": 13.844, "electronic_dielectric_constant": 10.994, "hse06_gap_between_levels_at_gamma_ev": 0.644, "failures": [], "structure_from_the_learned_potential": {"cubic_cell_side_angstrom": 13.873, "positions_angstrom": {"As": [[7.182, 0.374, 9.499], [3.845, 13.435, 2.586], [5.37, 1.352, 12.855], [12.933, 8.095, 3.713], [7.603, 6.619, 0.097], [13.805, 6.119, 5.003], [10.017, 2.026, 9.635], [10.195, 5.976, 10.272], [11.741, 5.567, 6.199], [13.07, 4.315, 7.91], [11.468, 3.68, 4.706], [3.084, 11.922, 13.055], [4.861, 0.834, 9.117], [1.24, 8.902, 2.986], [3.706, 1.706, 11.137], [12.016, 7.592, 9.774], [4.183, 12.321, 9.32], [7.482, 0.444, 11.943], [0.902, 8.583, 13.333], [8.097, 3.517, 2.909], [0.905, 6.311, 0.437], [0.169, 6.252, 9.115]], "Ga": [[12.021, 12.053, 2.564], [0.31, 0.449, 4.451], [0.662, 0.723, 8.077], [3.897, 8.223, 8.448], [8.446, 7.354, 5.564], [3.398, 12.387, 6.945], [3.391, 2.263, 6.008], [9.276, 9.379, 2.174], [2.914, 1.748, 2.172], [9.77, 11.06, 5.486], [11.056, 5.242, 12.438], [5.151, 6.959, 13.862], [11.555, 13.528, 13.425], [7.824, 6.325, 11.369], [9.96, 10.09, 8.467], [6.026, 7.725, 10.451]], "Ge": [[2.177, 9.341, 5.196], [8.672, 2.532, 11.569], [12.609, 8.454, 12.085], [0.661, 7.361, 6.962], [11.723, 0.712, 4.949], [11.436, 3.934, 9.672], [11.255, 4.497, 2.317], [9.076, 3.588, 5.148], [7.557, 5.905, 2.531], [2.492, 7.817, 11.558], [5.979, 3.676, 13.761], [5.926, 2.786, 3.815], [5.399, 6.537, 3.822], [2.662, 13.327, 10.954], [12.003, 2.202, 13.404], [7.997, 13.212, 2.683], [2.697, 5.327, 10.92], [11.204, 10.475, 11.334], [10.857, 13.269, 8.962], [12.76, 6.474, 1.832], [1.311, 13.108, 0.393], [4.822, 13.232, 0.403], [2.27, 6.634, 2.597], [5.802, 0.274, 3.842], [7.873, 2.581, 8.322]], "Se": [[9.196, 9.356, 10.579], [8.919, 12.082, 7.506], [7.77, 8.996, 0.338], [6.341, 8.307, 5.182], [12.957, 3.849, 11.67], [1.652, 1.563, 0.114], [8.395, 5.252, 6.732], [9.544, 7.136, 3.314], [13.427, 12.139, 13.07], [0.403, 13.806, 10.32], [11.235, 7.243, 13.77], [1.124, 12.93, 6.415], [9.981, 12.403, 12.048], [4.001, 10.772, 5.287], [4.689, 8.731, 12.286], [12.197, 10.928, 9.127], [13.012, 2.988, 1.512], [4.349, 7.991, 2.0], [11.421, 10.086, 1.402], [6.041, 9.223, 8.632], [0.603, 12.515, 2.66], [10.746, 0.052, 1.767], [0.393, 9.711, 6.744], [11.923, 11.925, 4.981], [4.448, 3.619, 2.084], [6.93, 12.198, 0.672], [4.908, 0.299, 6.121], [3.929, 4.981, 13.147], [3.031, 7.284, 6.349], [4.539, 6.007, 9.384], [2.117, 9.26, 9.705], [8.54, 1.506, 6.115], [1.716, 2.435, 4.18], [5.143, 3.864, 5.791], [8.114, 10.896, 3.758], [9.799, 3.437, 13.587], [6.947, 4.074, 11.051], [10.267, 8.807, 6.423], [12.166, 1.05, 7.418], [2.13, 2.602, 7.979]]}}, "structure_relaxed_by_dft": {"cubic_cell_side_angstrom": 13.889, "positions_angstrom": {"As": [[7.34, 0.273, 9.614], [3.872, 13.371, 2.558], [5.347, 1.373, 12.814], [13.011, 8.0, 3.805], [7.69, 6.541, 0.064], [0.064, 6.014, 5.067], [10.188, 1.989, 9.862], [10.329, 6.012, 10.321], [11.876, 5.556, 6.327], [13.215, 4.256, 8.008], [11.587, 3.685, 4.77], [2.877, 12.028, 12.982], [5.039, 0.858, 9.043], [1.24, 8.98, 3.046], [3.776, 1.761, 11.001], [12.132, 7.62, 9.787], [4.211, 12.398, 9.26], [7.544, 0.506, 12.056], [0.941, 8.717, 13.428], [8.224, 3.505, 2.907], [1.025, 6.408, 0.411], [0.263, 6.239, 9.202]], "Ga": [[11.861, 12.133, 2.664], [0.272, 0.53, 4.481], [0.641, 0.668, 8.028], [3.883, 8.284, 8.5], [8.547, 7.307, 5.574], [3.443, 12.414, 6.887], [3.523, 2.153, 5.994], [9.345, 9.263, 2.156], [2.985, 1.716, 2.152], [9.667, 10.983, 5.437], [11.169, 5.306, 12.491], [5.242, 6.992, 13.864], [11.192, 13.622, 13.512], [7.854, 6.326, 11.327], [9.793, 10.099, 8.413], [6.051, 7.753, 10.432]], "Ge": [[2.191, 9.351, 5.237], [8.688, 2.622, 11.651], [12.688, 8.548, 12.107], [0.738, 7.327, 7.008], [11.699, 0.853, 4.964], [11.554, 3.932, 9.768], [11.285, 4.464, 2.361], [9.182, 3.565, 5.188], [7.611, 5.889, 2.535], [2.532, 7.947, 11.646], [6.015, 3.665, 13.775], [6.051, 2.825, 3.798], [5.443, 6.551, 3.792], [2.653, 13.43, 10.865], [11.793, 2.192, 13.445], [7.834, 12.906, 2.485], [2.643, 5.442, 11.031], [11.096, 10.518, 11.33], [10.435, 13.34, 8.681], [12.896, 6.424, 1.846], [1.14, 13.335, 0.283], [4.696, 13.246, 0.286], [2.354, 6.764, 2.581], [5.84, 0.338, 3.707], [8.061, 2.498, 8.407]], "Se": [[9.118, 9.341, 10.549], [8.522, 11.879, 7.336], [7.968, 8.906, 0.235], [6.461, 8.303, 5.165], [13.013, 3.77, 11.854], [1.762, 1.738, 0.058], [8.417, 5.228, 6.748], [9.629, 7.07, 3.321], [13.17, 12.364, 13.13], [0.382, 13.859, 10.288], [11.379, 7.28, 13.825], [1.142, 12.912, 6.342], [9.733, 12.319, 12.181], [4.033, 10.774, 5.252], [4.789, 8.796, 12.306], [11.947, 11.186, 9.084], [12.821, 2.657, 1.638], [4.454, 8.078, 1.982], [11.483, 10.108, 1.524], [6.039, 9.266, 8.622], [0.431, 12.741, 2.584], [10.256, 0.049, 1.98], [0.408, 9.683, 6.812], [11.808, 11.989, 5.066], [4.535, 3.595, 2.094], [6.703, 11.961, 0.568], [5.137, 0.187, 6.04], [3.984, 5.016, 13.198], [3.115, 7.302, 6.389], [4.472, 6.046, 9.441], [2.118, 9.358, 9.772], [8.661, 1.436, 6.146], [1.825, 2.403, 4.187], [5.219, 3.816, 5.781], [7.998, 10.729, 3.667], [9.751, 3.621, 13.637], [6.948, 4.077, 10.971], [10.328, 8.795, 6.412], [12.147, 1.121, 7.43], [2.253, 2.464, 7.973]]}}, "run_times": ["melt and quench on a learned NEP in LAMMPS, and an anneal on PET-MAD-S 1.6, 6 runs (97 to 103 atoms): 756 to 2,469 s each on 4 vCPUs (AMD EPYC, Intel Xeon).", "r²SCAN+rVV10 relaxation in VASP, 6 runs (97 to 103 atoms): 535 to 1,484 s each on 16 vCPUs (AMD EPYC).", "r²SCAN response to a field in VASP, 4 runs (97 to 103 atoms): 2,017 to 3,483 s each on 16 vCPUs (AMD EPYC).", "r²SCAN+rVV10 force constants in VASP, 4 runs (97 to 103 atoms): 374 to 827 s each on 16 vCPUs (AMD EPYC, Intel Xeon).", "r²SCAN+rVV10 elastic constants in VASP, 6 runs (97 to 103 atoms): 568 to 1,193 s each on 16 vCPUs (AMD EPYC, Intel Xeon).", "HSE06 levels in VASP, 4 runs (97 to 103 atoms): 170 to 566 s each on 16 vCPUs (AMD EPYC).", "r²SCAN optical spectrum in VASP, 4 runs (97 to 103 atoms): 380 to 1,104 s each on 16 vCPUs (AMD EPYC)."]}